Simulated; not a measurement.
{"formula": "Cu6SnWSe8", "space_group": "F-43m", "property": "point defect", "of": {"defect": "Sb on Sn's site"}, "method": {"name": "r²SCAN supercell at one k-point, searched from several starting structures in PBEsol, corrected for its size, and set against HSE06's band edges", "program": "VASP 6.6.1, with our DFT code for the band edges and the permittivity, and pydefect 0.10.1 for the correction"}, "notes": ["Charges from +1 to −1 were calculated, in a supercell of 64 atoms whose images lie 11.3 Å apart. There, at one mean-value k-point, away from Γ, VASP relaxed eleven defect structures with PBEsol, and then, with r²SCAN, the best at each charge that the defect held. A relaxation stops, often at its first step in the second functional, once it is predicted to gain under 4 meV more in the first or 8 meV in the second, and that gain is counted. One that runs out of steps may have up to 50 meV left. The size correction (after Kumagai and Oba) uses a static permittivity of 9.5, from our DFT code's perturbation theory with r²SCAN. That functional gives this crystal a direct gap of only 0.38 eV, so the permittivity is a rough one, from a coarse k-mesh that avoids the points of high symmetry.", "Only the nearest neighbours are listed, so longer bonds may be left out.", "The remaining notes are on the crystal's structure and ground state.", "r²SCAN puts Cu's and Ag's filled d levels too high, so such a compound's gap is typically 0.6 to 1.1 eV too narrow, and can close."], "caution": "Some of these results are doubtful; see the notes after them.", "values": {"host_band_gap_eV": 1.05, "stable_charges": [0], "further_charges_may_be_stable": true, "transition_levels": [], "formation_energy_with_fermi_level_at_valence_band_top_eV": {"0": 0.04, "-1": 1.15}, "formation_energy_with_fermi_level_in_mid_gap_eV": null, "growth_for_these_energies": {"favours_the_defect": "most", "chemical_potentials_from_elements_at_0_K_eV": {"Sb": -0.25, "Sn": -1.45}, "in_equilibrium_with": ["solid Cu₂WSe₄ from the Materials Project", "solid Cu₃Se₂ from the Materials Project", "solid CuSbSe₂ from the Materials Project"]}, "unpaired_electrons": {"0": 1}}, "structure": {"cell": {"a": 11.293}, "sites": [["Cu", "24f", 0.2468, 0, 0], ["Sn", "4c", 0.25, 0.25, 0.25], ["W", "4a", 0, 0, 0], ["Se", "16e", 0.3816, 0.3816, 0.3816], ["Se", "16e", 0.8775, 0.8775, 0.8775]], "relaxed_in": "r²SCAN", "starting_structure": "a calculated one from the Open Quantum Materials Database"}, "ground_state": {"method": "r²SCAN", "program": "our DFT code", "energy_above_hull_meV_per_atom": 0, "magnetic_order": "none"}, "notes_on_the_results": {"notes": ["Aligned by the mean electrostatic potential, HSE06's valence-band top lies 0.54 eV below r²SCAN's, and its conduction-band bottom 0.13 eV above r²SCAN's, whose gap is 0.39 eV with the supercell's settings. These values leave out spin–orbit coupling, which narrows the ground state's gap by 0.03 eV. Unless it is said below, a deep level stays put while those edges move, so its depth changes by that edge's shift.", "No negative state was found to be stable in the gap (though the crossing (0/−1) lies only 0.05 eV inside the conduction band). It isn't clear whether one of its orbitals shifts with a band edge from r²SCAN to HSE06, which leaves its donor level (between 0.25 and 1.06 eV below the conduction-band bottom) unsettled.", "At a charge of +1, it has 4 Se at 2.59 Å, where Sn had 4 Se at 2.57 Å. At a charge of 0, with one unpaired electron and 62% of the atoms' spin on four Se and one Sb, it has 4 Se at 2.65 to 2.69 Å, where Sn had 4 Se at 2.57 Å.", "At a charge of 0 the defect can capture a hole from the valence-band top, which frees 0.80 eV. Its luminescence isn't settled, since its level (+1/0) turns on whether one of its orbitals moves with a band edge, which is in doubt, so these numbers are only for information. The atoms then move, by 3.0 amu^½ Å in mass-weighted distance, and give 0.19 eV to phonons, so the emission peaks at 0.61 eV. By the forces that set off that motion, the phonons' mean energy is 19 meV, and so the Huang–Rhys factor is 9.8. That makes the band 0.14 eV wide at half its height in the cold, and 0.24 eV at 300 K. The two states' parabolas cross 0.50 eV up, which is the classical barrier to capture without light. Any error in HSE06's gap passes into these energies.", "Not every starting structure settled in the search for a distortion that traps an electron at a charge of +1, so a lower state at a charge of 0 may have been missed.", "The energy at a charge of +1 turns on whether one of its orbitals shifts with a band edge from r²SCAN to HSE06, so neither that nor its levels are settled. Whether a charge more positive than 0 is stable isn't known, since that turns on an energy that this method can't give.", "These numbers aren't settled, and are only for information. With the Fermi level at the valence-band top, the formation energy came out at −0.76 eV at a charge of +1. Counted from the valence-band top, the runs put the level (+1/0) at 0.80 eV. In mid-gap the formation energy came out at −0.23 eV.", "The remaining notes are on the crystal's structure and ground state.", "The ground state's band edges weren't searched for again with spin–orbit coupling, so its gap with that may be too wide."], "on_the_method": {"known_error": "Twenty donors' levels were 0.15 eV from measured ones on average, but the seven deeper than 0.1 eV were 0.4 off and the worst 1.4; formation energies were 0.5 eV off for Schottky and Frenkel pairs, nearly all in halides, and a like calculation of neutral oxygen vacancies was 0.8 eV off."}}, "run_times": {"this_property": ["Our DFT code, r²SCAN single point (16 atoms, 3×3×3 k-mesh): 7 s on 4 vCPUs (AMD EPYC).", "Our DFT code, HSE06 single point (16 atoms, 4×4×4 k-mesh): 77 s on 16 vCPUs (AMD EPYC).", "Our DFT code, r²SCAN single point with band energies (16 atoms, 4×4×4 k-mesh, bands at 4 k-points): 15 s on 4 vCPUs (AMD EPYC).", "Our DFT code, r²SCAN DFPT permittivity and Born charges with their ground state (16 atoms, 3×3×3 k-mesh): 2.1 min on 16 vCPUs (AMD EPYC).", "Our DFT code, r²SCAN DFPT Γ-point phonons with their ground state (16 atoms, 3×3×3 k-mesh): 19 min on 16 vCPUs (AMD EPYC).", "pydefect, finite-size charge corrections, 12 runs: 2 to 3 s each on 4 vCPUs (AMD EPYC), summing to 31 s.", "Its runs, timed or not, include those on the perfect crystal, and any on an element, but not those behind its hull of competing phases."]}}